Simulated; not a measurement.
{"formula": "ScNi4Ag", "space_group": "F-43m", "property": "electric field gradients and quadrupole couplings", "method": {"name": "r²SCAN", "program": "our DFT code", "known_error": "In our tests on 74 crystals, none a known magnet or with a U, 83 quadrupole couplings lay typically 10% from the measured ones, but small ones can be far off, and in four salts with nearly degenerate d orbitals Fe's Mössbauer splittings were mostly 1.6 to 3 times too large."}, "notes": ["The gradients are for atoms at rest. Vzz is the tensor's principal value of largest size. A coupling is the size of eQVzz/h, for the isotope's tabulated quadrupole moment Q (Stone, IAEA, INDC(NDS)-0833, 2021).", "The gradient at Ni is less sure than the known error says. In our repeats of gradients over 0.3 × 10²¹ V/m² that passed our other checks, our DFT code's and VASP's sizes differed by over a quarter at 17 of 48 sites of Ni and 12 of 44 of Ir, against 4% of all others.", "The gradients are those of the magnetic state, whose order, uneven filling of the orbitals or slight distortion can give a site a gradient or an asymmetry that the structure's symmetry forbids. Where it makes a site's atoms differ, the largest is given. An NQR line leaves out the hyperfine field of that order, which would split it."], "caution": "The crystal's structure or ground state is in some doubt; see the notes after the results.", "values": {"sites": {"Sc": {"Vzz_1e21_V_per_m2": 0.0}, "Ni": {"Vzz_1e21_V_per_m2": -0.3, "asymmetry": 0.0, "Vzz_axis": "along ⟨111⟩", "isotope": "61Ni", "quadrupole_coupling_size_MHz": 1.19, "highest_NQR_line_MHz": 0.596}, "Ag": {"Vzz_1e21_V_per_m2": 0.0}}}, "structure": {"cell": {"a": 6.771}, "sites": [["Sc", "4a", 0, 0, 0], ["Ni", "16e", 0.6247, 0.6247, 0.6247], ["Ag", "4c", 0.25, 0.25, 0.25]], "relaxed_in": "r²SCAN", "starting_structure": "a calculated one from the Open Quantum Materials Database"}, "ground_state": {"method": "r²SCAN", "program": "our DFT code", "energy_above_hull_meV_per_atom": 1, "magnetic_order": "ferromagnetic"}, "notes_on_the_results": {"notes": ["Among the atoms of Ni, Vzz lies along 4 different directions.", "By Löwdin's projections, Ni's d orbitals hold 8.88 electrons, and dxy + dx²−y² − (dxz + dyz)/2 − dz² is +0.16, with z along the axis of Vzz. These counts move charge from anions to cations, so they compare only between sites with like neighbours, and to about 0.03 electron. A positive imbalance makes Vzz more positive, but uneven p orbitals, which aren't counted, often outweigh it.", "The remaining notes are on the crystal's structure and ground state.", "DFT often gives a metal weak moments that the real one lacks, so this one's may not be real."]}, "run_times": {"this_property": ["Our DFT code, r²SCAN single point with electric field gradients, 2 runs (6 atoms, spin-polarised): 51 s (13×13×13 k-mesh) and 96 s (17×17×17 k-mesh) on 4 vCPUs (AMD EPYC).", "Our DFT code, r²SCAN single point (6 atoms, 11×11×11 k-mesh, spin-polarised): 50 s on 4 vCPUs (AMD EPYC).", "Together these used 13 vCPU-minutes."]}}